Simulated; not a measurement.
{"formula": "La2CoN", "space_group": "Immm", "property": "altermagnetism and spin splitting", "method": {"name": "r²SCAN+rVV10", "program": "dft", "known_error": "Its classing of a given order agreed with a second analysis for all 137 antiferromagnets in our tests, so it is as sure as the calculated order and structure."}, "notes": ["The remaining notes are on the crystal's structure and ground state.", "A non-collinear magnetic order, of which none was calculated, may be lower.", "r²SCAN+rVV10 can give a metal moments that are too large, or that the real one lacks, and can choose the wrong order.", "r²SCAN puts the magnetic metals Cr, Fe and Co too low in energy beside many of their compounds, so this crystal's energy above the hull may be too high."], "caution": "The crystal's structure or ground state is in some doubt; see the notes after the results.", "structure": {"cell": {"a": 3.654, "b": 3.71, "c": 14.1}, "sites": [["La", "4i", 0, 0, 0.3789], ["Co", "2a", 0, 0, 0], ["N", "2b", 0, 0.5, 0.5]], "relaxed_in": "r²SCAN+rVV10", "starting_structure": "a calculated one from the Alexandria database"}, "values": {"is_altermagnet": false, "largest_spin_moment_within_a_sphere_μB": 1.39}, "ground_state": {"method": "r²SCAN+rVV10", "program": "dft", "energy_above_hull_meV_per_atom": 137, "magnetic_order": "antiferromagnetic"}, "notes_on_the_results": {"notes": ["In the calculated order, spins are parallel out to 3.65 Å, and opposed in all of the Co–Co pairs at 3.71 Å and in all at 5.21 Å. The real crystal's pattern can be another.", "It isn't an altermagnet, since a translation takes one spin's atoms to the other's, which makes the two spins' bands the same at every k-point. None of the orders that were searched is one.", "The remaining notes are on the crystal's structure and ground state.", "In its magnetic order, a distortion strains the crystal by up to 0.5% and shifts atoms by up to 0.01 Å, which is averaged out in the structure that is given."]}}